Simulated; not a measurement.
{"formula": "Cu2NiAlS4", "space_group": "C2", "property": "electric field gradients and quadrupole couplings", "method": {"name": "r²SCAN", "program": "our DFT code", "known_error": "In our tests on 74 crystals, none a known magnet or with a U, 83 quadrupole couplings lay typically 10% from the measured ones, but small ones can be far off, and in four salts with nearly degenerate d orbitals Fe's Mössbauer splittings were mostly 1.6 to 3 times too large."}, "notes": ["The gradients are for atoms at rest. Vzz is the tensor's principal value of largest size. A coupling is the size of eQVzz/h, for the isotope's tabulated quadrupole moment Q (Stone, IAEA, INDC(NDS)-0833, 2021). A site's number counts its element's sites in the structure's order.", "The gradient at Ni is less sure than the known error says. In our repeats of gradients over 0.3 × 10²¹ V/m² that passed our other checks, our DFT code's and VASP's sizes differed by over a quarter at 17 of 48 sites of Ni and 12 of 44 of Ir, against 4% of all others.", "The gradients are those of the magnetic state, whose order, uneven filling of the orbitals or slight distortion can give a site a gradient or an asymmetry that the structure's symmetry forbids. Where it makes a site's atoms differ, the largest is given. An NQR line leaves out the hyperfine field of that order, which would split it.", "The remaining notes are on the crystal's structure and ground state.", "Without a U, r²SCAN can turn an insulating sulfide or selenide with moments into a metal, as r²SCAN did GaV₄S₈ in our tests, though most such metals had no gap in HSE06 either.", "r²SCAN can give a metal moments that are too large, or that the real one lacks, and can choose the wrong order."], "caution": "Some of these results are doubtful; see the notes after them.", "structure": {"cell": {"a": 11.707, "b": 5.223, "c": 10.432, "beta": 116.58}, "sites": [["Cu", "4c", 0.2484, 0, 0.1255], ["Cu", "4c", 0.2481, 0.4986, 0.3757], ["Ni", "4c", 0.0114, 0.9983, 0.7551], ["Al", "2a", 0, 0.5113, 0], ["Al", "2b", 0, 0.4869, 0.5], ["S", "4c", 0.1216, 0.2375, 0.4311], ["S", "4c", 0.1218, 0.7593, 0.1918], ["S", "4c", 0.1245, 0.257, 0.9394], ["S", "4c", 0.1253, 0.7439, 0.6835]], "relaxed_in": "r²SCAN", "starting_structure": "a calculated one from the Alexandria database"}, "values": {"sites": {"Cu1": {"Vzz_1e21_V_per_m2": -0.83, "asymmetry": 1.0, "isotope": "63Cu", "quadrupole_coupling_size_MHz": 4.4, "highest_NQR_line_MHz": 2.54}, "Cu2": {"Vzz_1e21_V_per_m2": 0.82, "asymmetry": 0.99, "isotope": "63Cu", "quadrupole_coupling_size_MHz": 4.34, "highest_NQR_line_MHz": 2.5}, "Ni": {"Vzz_1e21_V_per_m2": 5.51, "asymmetry": 0.45, "isotope": "61Ni", "quadrupole_coupling_size_MHz": 21.6, "highest_NQR_line_MHz": 11.1}, "Al1": {"Vzz_1e21_V_per_m2": 0.29, "asymmetry": 0.57, "isotope": "27Al", "quadrupole_coupling_size_MHz": 1.04, "highest_NQR_line_MHz": 0.296}, "Al2": {"Vzz_1e21_V_per_m2": 0.27, "asymmetry": 0.64, "isotope": "27Al", "quadrupole_coupling_size_MHz": 0.974, "highest_NQR_line_MHz": 0.273}, "S1": {"Vzz_1e21_V_per_m2": 1.78, "asymmetry": 0.53, "isotope": "33S", "quadrupole_coupling_size_MHz": 2.99, "highest_NQR_line_MHz": 1.56}, "S2": {"Vzz_1e21_V_per_m2": 1.77, "asymmetry": 0.3, "isotope": "33S", "quadrupole_coupling_size_MHz": 2.98, "highest_NQR_line_MHz": 1.51}, "S3": {"Vzz_1e21_V_per_m2": 1.71, "asymmetry": 0.29, "isotope": "33S", "quadrupole_coupling_size_MHz": 2.87, "highest_NQR_line_MHz": 1.46}, "S4": {"Vzz_1e21_V_per_m2": 1.57, "asymmetry": 0.81, "isotope": "33S", "quadrupole_coupling_size_MHz": 2.63, "highest_NQR_line_MHz": 1.45}}}, "ground_state": {"method": "r²SCAN", "program": "our DFT code", "energy_above_hull_meV_per_atom": 32, "magnetic_order": "antiferromagnetic"}, "notes_on_the_results": {"notes": ["At Cu1, a coarser mesh of k-points changes the gradient by 7%.", "By Löwdin's projections, Cu1's d orbitals hold 9.68 electrons, and dxy + dx²−y² − (dxz + dyz)/2 − dz² is −0.02, with z along the axis of Vzz; Cu2's d orbitals hold 9.67 electrons, and dxy + dx²−y² − (dxz + dyz)/2 − dz² is +0.02, with z along the axis of Vzz. These counts move charge from anions to cations, so they compare only between sites with like neighbours, and to about 0.03 electron. A positive imbalance makes Vzz more positive, but uneven p orbitals, which aren't counted, often outweigh it.", "At Ni, Al1, Al2, S1, S2, S3 and S4, a coarser mesh of k-points may change the gradient by up to a quarter, or by 0.04 × 10²¹ V/m² where it is small.", "Where the asymmetry is near 1, Vzz's sign and axis say little.", "The remaining notes are on the crystal's structure and ground state.", "The crystal's relaxation began in space group I-42m with 8 atoms in the primitive cell, and didn't keep that symmetry."]}, "run_times": {"this_property": ["Our DFT code, r²SCAN single point with electric field gradients, 2 runs (32 atoms, spin-polarised): 2.8 min (108 k-points) and 3.0 min (200 k-points) on 16 vCPUs (AMD EPYC).", "Our DFT code, r²SCAN single point (32 atoms, 256 k-points, spin-polarised): 5.4 min on 16 vCPUs (AMD EPYC).", "Together these used 3.0 vCPU-hours."]}}